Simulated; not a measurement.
{"formula": "C12H8ClNO5S", "space_group": "P-1", "property": "Bader charges", "method": {"name": "r²SCAN+rVV10, with Bader's analysis of the density", "program": "our DFT code", "known_error": "In our tests on over 100 crystals, our DFT code's and VASP's mean charges of an element differed by 0.01 e in the median, and by about 0.3 e at most, in perchlorates, where our DFT code's match a calculation with all the electrons."}, "notes": ["Sites are numbered by element in the order of the structure's list, and are given only where an element's atoms differ by 0.05 e or more.", "A Bader charge is not an oxidation state: in a salt it's usually smaller, and in an alloy it also counts how the atoms share the space.", "Our own script averages the atoms' charges, and gives any maximum of the density on a bond between two like atoms of a non-metal or metalloid to those atoms.", "The remaining notes are on the crystal's structure and ground state.", "In a crystal of molecules, the gap in r²SCAN+rVV10 was typically 35 to 45% narrower than by G₀W₀ in our tests."], "structure": {"cell": {"a": 7.387, "b": 8.374, "c": 10.746, "alpha": 68.02, "beta": 82.31, "gamma": 78.28}, "sites": [["C", "2i", -0.0005, 0.4617, 0.3516], ["C", "2i", 0.0388, 0.8062, 0.6741], ["C", "2i", 0.1082, 0.6405, 0.6726], ["C", "2i", 0.1451, 0.1287, 0.3544], ["C", "2i", 0.1834, 0.3931, 0.3789], ["C", "2i", 0.2039, 0.9469, 0.8998], ["C", "2i", 0.2342, 0.7803, 0.9968], ["C", "2i", 0.2567, 0.2245, 0.383], ["C", "2i", 0.3531, 0.0287, 0.8321], ["C", "2i", 0.4379, 0.2271, 0.0428], ["C", "2i", 0.413, 0.6923, 0.0258], ["C", "2i", 0.4683, 0.0583, 0.1378], ["H", "2i", 0.06, 0.4087, 0.6497], ["H", "2i", 0.1262, 0.8811, 0.6949], ["H", "2i", 0.064, 0.015, 0.8775], ["H", "2i", 0.1182, 0.7177, 0.0517], ["H", "2i", 0.2703, 0.4702, 0.3981], ["H", "2i", 0.334, 0.1605, 0.759], ["H", "2i", 0.3985, 0.1689, 0.4076], ["H", "2i", 0.4379, 0.5629, 0.1017], ["O", "2i", 0.0999, 0.8261, 0.3552], ["O", "2i", 0.317, 0.9722, 0.19], ["O", "2i", 0.3761, 0.4444, 0.6685], ["O", "2i", 0.3869, 0.654, 0.7377], ["O", "2i", 0.3958, 0.8497, 0.4294], ["N", "2i", 0.3045, 0.5746, 0.6946], ["S", "2i", 0.2427, 0.9235, 0.3454], ["Cl", "2i", 0.2135, 0.3343, 0.0084]], "relaxed_in": "r²SCAN+rVV10", "starting_structure": "a measured one from the Crystallography Open Database"}, "values": {"mean_charges_e": {"C": 0.06, "H": 0.11, "O": -0.99, "N": 0.38, "S": 3.25, "Cl": -0.24}, "charges_of_unlike_sites_e": {"C1": 0.01, "C2": 0.04, "C3": 0.24, "C4": -0.19, "C5": 0.02, "C6": -0.02, "C7": 0.0, "C8": 0.01, "C9": 0.01, "C10": 0.07, "C11": 0.03, "C12": 0.46, "H1": 0.13, "H2": 0.15, "H3": 0.08, "H4": 0.06, "H5": 0.12, "H6": 0.12, "H7": 0.14, "H8": 0.11, "O1": -1.37, "O2": -1.24, "O3": -0.48, "O4": -0.49, "O5": -1.36}, "mean_basin_volumes_Å3": {"C": 10.5, "H": 6.1, "O": 16.5, "N": 6.7, "S": 5.5, "Cl": 29.2}}, "ground_state": {"method": "r²SCAN+rVV10", "program": "our DFT code", "energy_above_hull_meV_per_atom": 401, "magnetic_order": "none"}, "run_times": {"this_property": ["Our DFT code, r²SCAN+rVV10 single point with Bader charges (56 atoms, 72 k-points): 71 s on 16 vCPUs (Intel Xeon)."]}}